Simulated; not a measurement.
{"formula": "Ba12SrPd7", "space_group": "R-3", "property": "orbital make-up of the electronic states", "method": {"name": "r²SCAN, with Löwdin's projections of the states", "program": "our DFT code", "known_error": "In our tests on 61 crystals, our DFT code and VASP agreed within 0.05 eV on a centre and 1 point on a share nine times in ten, but another choice of orbitals often changes a share by 10 to 60% of itself, and typically moves a centre by 0.1 eV, or by 0.3 for an early metal's d and 0.7 for a metal's p."}, "notes": ["Our DFT code projects the states on free atoms' orbitals, made orthogonal by Löwdin's method, and our own script averages over energy, so counts and shares are approximate.", "A shell's centre is the mean energy of the middle 80% of its filled states, over all its element's atoms, and its marks are the means around their 10% and 90% points. Its count includes its share of the bonds, so a formally empty shell has one too.", "Energies are from the Fermi level, and states are counted down to −12 eV, or −17 for Ba 5p. A shell may have gaps between its marks, so its centre is a mean and needn't be a level. Weight in a distant band can pull a mark far out, and the centre too.", "Densities of states are of both spins, and are converged to about 5%, except beside narrow peaks and in dips. Those at the Fermi level are averaged over about 0.1 eV, so beside a steep edge they take in its tail.", "The rest of the states lies in shells that aren't named, such as most elements' outer s, or in no orbital, as between the atoms. Most metals' empty p shells aren't projected on, so their neighbours' counts and shares take in part of that weight.", "The empty d shells of Ba and Sr are projected on for the shares, and not for the counts.", "The d shells of Ba and Sr are wide enough to take in part of the neighbours' states, so their weight at the Fermi level can be too high.", "These states are calculated without spin–orbit coupling, which would split Ba 5p."], "values": {"filled_shells": {"Ba 5p": {"electrons_per_atom": 6.0, "centre_eV": -14.25, "lower_mark_eV": -14.4, "upper_mark_eV": -14.1}, "Pd 4d": {"electrons_per_atom": 9.7, "centre_eV": -2.79, "lower_mark_eV": -3.0, "upper_mark_eV": -2.6}}, "states_at_the_fermi_level_per_eV_per_atom": 0.4, "mean_states_per_eV_per_atom_in_ranges_from_the_fermi_level": {"−1.5 to 0 eV": 0.48, "−0.3 to 0 eV": 0.62, "0 to 0.3 eV": 0.44, "0 to 1.5 eV": 1.1}, "shares_at_the_fermi_level_percent": {"Ba 5d": 66, "Sr 4d": 3, "Pd 4d": 2, "the rest": 29}, "states_at_the_fermi_level_per_eV_per_atom_of_its_element": {"Ba 5d": 0.44, "Sr 4d": 0.2, "Pd 4d": 0.022}}, "structure": {"cell": {"a": 16.459, "c": 11.196}, "sites": [["Ba", "18f", 0.0295, 0.4425, 0.6618], ["Ba", "18f", 0.0484, 0.8792, 0.3259], ["Sr", "3a", 0, 0, 0], ["Pd", "3b", 0, 0, 0.5], ["Pd", "18f", 0.0497, 0.8681, 0.834]], "relaxed_in": "r²SCAN", "starting_structure": "a calculated one from the Alexandria database"}, "ground_state": {"method": "r²SCAN", "program": "our DFT code", "energy_above_hull_meV_per_atom": 28, "magnetic_order": "none"}, "notes_on_the_results": {"notes": ["Within 1.5 eV of the Fermi level the density of states, per eV and atom and averaged over about 0.1 eV, is highest (1.92) at +1.45 eV. Unaveraged, it is under 0.002, as in a gap or a very light band, from about −1.31 to −1.11 eV."]}, "run_times": {"this_property": ["Our DFT code, r²SCAN single point with density of states, 2 runs (20 atoms, 4×4×4 k-mesh, 8×8×8 k-mesh for the density of states): 80 to 98 s each on 16 vCPUs (AMD EPYC).", "Of these, the runs added for the analysis of the shells (methods run: r²SCAN) used 21 vCPU-minutes.", "Of these, the runs added for the analysis of the Fermi level (methods run: r²SCAN) used 26 vCPU-minutes.", "A calculation may also rest on runs that weren't added for it."]}}